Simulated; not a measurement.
{"formula": "LiTl2BiBr6", "space_group": "P2_1/c", "property": "orbital make-up of the electronic states", "method": {"name": "r²SCAN+rVV10, with Löwdin's projections of the states", "program": "our DFT code", "known_error": "In our tests on 61 crystals, our DFT code and VASP agreed within 0.05 eV on a centre and 1 point on a share nine times in ten, but another choice of orbitals often changes a share by 10 to 60% of itself, and typically moves a centre by 0.1 eV, or by 0.3 for an early metal's d and 0.7 for a metal's p."}, "notes": ["Our DFT code projects the states on free atoms' orbitals, made orthogonal by Löwdin's method, and our own script averages over energy, so counts and shares are approximate.", "A shell's centre is the mean energy of the middle 80% of its filled states, over all its element's atoms, and its marks are the means around their 10% and 90% points. Its count includes its share of the bonds, so a formally empty shell has one too.", "Energies are from the valence-band top, and states are counted down to −17 eV. A shell may have gaps between its marks, so its centre is a mean and needn't be a level. Weight in a distant band can pull a mark far out, and the centre too.", "The shares of the highest filled and the lowest empty state are means over any states that are degenerate with them. Those within 0.3 eV can differ, since a flatter band nearby can outweigh that state.", "The rest of the states lies in shells that aren't named, such as most elements' outer s, or in no orbital, as between the atoms. Most metals' empty p shells aren't projected on, so their neighbours' counts and shares take in part of that weight.", "These states are calculated without spin–orbit coupling, which would split Bi 6p, Br 4p and Tl 6p.", "The remaining notes are on the crystal's structure and ground state.", "Without spin–orbit coupling, the gap in r²SCAN+rVV10 of a compound of Pb, Bi or Po can be far wider than the real one, as it is in PbTe and Bi₂Te₃.", "With spin–orbit coupling a gap in r²SCAN+rVV10 is usually too narrow, so it needn't be nearer the real one than the gap without."], "values": {"filled_shells": {"Tl 6s": {"electrons_per_atom": 2.0, "centre_eV": -3.23, "lower_mark_eV": -4.4, "upper_mark_eV": -0.3}, "Tl 6p": {"electrons_per_atom": 0.8, "centre_eV": null, "lower_mark_eV": null, "upper_mark_eV": -1.2}, "Bi 6s": {"electrons_per_atom": 2.0, "centre_eV": -9.49, "lower_mark_eV": -12.8, "upper_mark_eV": -2.6}, "Bi 6p": {"electrons_per_atom": 2.0, "centre_eV": null, "lower_mark_eV": null, "upper_mark_eV": -2.5}, "Br 4p": {"electrons_per_atom": 5.4, "centre_eV": -1.62, "lower_mark_eV": -3.6, "upper_mark_eV": -0.5}}, "shares_within_0.3_eV_of_the_valence_band_top_percent": {"Br 4p": 76, "Tl 6s": 20, "Bi 6s": 3, "Tl 6p": 1, "the rest": 1}, "shares_within_0.3_eV_of_the_conduction_band_bottom_percent": {"Bi 6p": 55, "Br 4p": 21, "Tl 6p": 7, "the rest": 16}, "shares_of_the_highest_filled_state_percent": {"Br 4p": 74, "Tl 6s": 24, "Bi 6s": 2}, "shares_of_the_lowest_empty_state_percent": {"Bi 6p": 54, "Br 4p": 17, "Tl 6p": 8, "the rest": 22}}, "structure": {"cell": {"a": 7.31, "b": 7.873, "c": 12.98, "beta": 123.84}, "sites": [["Li", "2a", 0, 0, 0], ["Tl", "4e", 0.2162, 0.0863, 0.7487], ["Bi", "2d", 0.5, 0, 0.5], ["Br", "4e", 0.1327, 0.1965, 0.455], ["Br", "4e", 0.268, 0.6873, 0.4577], ["Br", "4e", 0.3378, 0.0109, 0.2427]], "relaxed_in": "r²SCAN+rVV10", "starting_structure": "a calculated one from the Alexandria database"}, "ground_state": {"method": "r²SCAN+rVV10", "program": "our DFT code", "energy_above_hull_meV_per_atom": 21, "magnetic_order": "none"}, "notes_on_the_results": {"notes": ["Part of Tl 6p lies far down, among the s bands, which pull its lower mark down to −14.2 eV, and can pull its centre too, which comes out at −4.08 eV, so neither is given as a value.", "Part of Bi 6p lies far down, among the s bands, which pull its lower mark down to −12.6 eV, and can pull its centre too, which comes out at −4.18 eV, so neither is given as a value."]}, "run_times": {"this_property": ["Our DFT code, r²SCAN+rVV10 single point with density of states (20 atoms, 48 k-points, 336-point k-mesh for the density of states): 92 s on 16 vCPUs (Intel Xeon)."]}}